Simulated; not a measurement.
{"formula": "TiO2", "space_group": "P2_1/c", "property": "point defect", "of": {"defect": "Er on Ti's site"}, "method": {"name": "r²SCAN supercell at one k-point, searched from several starting structures in PBEsol, corrected for its size, and set against HSE06's band edges, with the 4f electrons of Er held in the core, as many as Er³⁺ has", "program": "VASP 6.6.1, with our DFT code for the band edges and the permittivity, and pydefect 0.10.1 for the correction", "known_error": "This sort of defect wasn't checked systematically, but donors' levels deeper than 0.1 eV were 0.4 eV from measured ones on average, and anion vacancies' 0.6 eV; any level at which the 4f shell of Er gains or loses an electron is missing, and so is any charge that needs one, and localised holes were up to 0.8 eV too deep; formation energies were 0.5 eV off for Schottky and Frenkel pairs, nearly all in halides, and a like calculation of neutral oxygen vacancies was 0.8 eV off."}, "notes": ["Charges from +1 to −1 were calculated, in a supercell of 96 atoms whose images lie 10.1 Å apart. There, at one mean-value k-point, away from Γ, VASP relaxed nine defect structures with PBEsol, and then, with r²SCAN, the best at each charge that the defect held. A relaxation stops, often at its first step in the second functional, once it is predicted to gain under 4 meV more in the first or 8 meV in the second, and that gain is counted. One that runs out of steps may have up to 50 meV left. The size correction (after Kumagai and Oba) uses a static permittivity of 21 to 30 by axis.", "The 4f electrons of Er are held in the core, so any band edge, level or trapping that they would bring is left out.", "The remaining notes are on the crystal's structure and ground state.", "The gap in r²SCAN is typically 20 to 30% too narrow, by our tests."], "caution": "Some of these results are doubtful; see the notes after them.", "values": {"host_band_gap_eV": 3.84, "stable_charges": [1, 0, -1], "transition_levels": [{"charges": "+1/0", "above_valence_band_eV": null, "below_conduction_band_eV": null}, {"charges": "0/-1", "above_valence_band_eV": 0.42, "below_conduction_band_eV": 3.41, "kind": "hole localised at the defect"}], "formation_energy_with_fermi_level_at_valence_band_top_eV": {"+1": 2.83, "0": 3.04, "-1": 3.46}, "formation_energy_with_fermi_level_in_mid_gap_eV": 1.54, "growth_for_these_energies": {"favours_the_defect": "most", "chemical_potentials_from_elements_at_0_K_eV": {"Er": -8.83, "Ti": -7.66}, "in_equilibrium_with": ["O₂ gas at 1000 K and 1 bar", "solid Er₂Ti₄O₁₁ (structure by analogy)"]}, "unpaired_electrons_outside_4f_shells": {"+1": 0, "0": 1, "-1": 0}, "capture_of_a_carrier": {"charge_before": 0, "captures": "electron", "zero_phonon_line_eV": 3.41, "relaxation_energy_eV": 0.94, "mean_phonon_energy_meV": 57, "huang_rhys_factor": 16.5, "classical_barrier_to_nonradiative_capture_eV": 1.62, "emission_peak_if_radiative_eV": 2.47, "emission_width_at_300_K_eV": 0.61}}, "structure": {"cell": {"a": 4.804, "b": 4.866, "c": 5.04, "beta": 99.87}, "sites": [["Ti", "4e", 0.223, 0.0545, 0.2855], ["O", "4e", 0.0537, 0.742, 0.5366], ["O", "4e", 0.4365, 0.1777, 0.6477]], "relaxed_in": "r²SCAN", "starting_structure": "a calculated one from the Materials Project"}, "ground_state": {"method": "r²SCAN", "program": "our DFT code", "energy_above_hull_meV_per_atom": 41, "magnetic_order": "none"}, "notes_on_the_results": {"notes": ["Aligned by the mean electrostatic potential, HSE06's valence-band top lies 0.60 eV below r²SCAN's, and its conduction-band bottom 0.56 eV above r²SCAN's, whose gap is 2.68 eV with the supercell's settings. Unless it is said below, a deep level stays put while those edges move, so its depth changes by that edge's shift.", "The level (+1/0) isn't settled, since if the localised hole comes out too deep, it comes out too near the valence band. The crossing (+1/−1) doesn't depend on that, and lies 0.31 eV above the valence-band top. At the level (0/−1) the hole is localised on a single O (one with 4 Ti neighbours). Its energy is taken from the orbital that it empties, in the distorted cell with that orbital filled, since r²SCAN would spread it out, and moves with the valence-band top from r²SCAN to HSE06.", "At a charge of −1, it has 7 O at 2.11 to 2.24 Å, where Ti had 7 O at 1.86 to 2.22 Å. At a charge of +1, it has 7 O at 2.12 to 2.23 Å, where Ti had 7 O at 1.86 to 2.22 Å, and 2 O atoms have moved 0.7 to 0.8 Å off their sites, and two O have formed a bond of 1.50 Å. At a charge of 0 the defect has the localised hole. 46% of its orbital is on one O, with 24% in all on two more O nearby. The first O's 4 bonds to Ti, of 1.96 to 2.16 Å, change by between −0.01 and +0.40 Å. The O moves 0.24 Å relative to those neighbours.", "At a charge of 0 the defect can capture an electron from the conduction-band bottom, which frees 3.41 eV. The atoms then move, by 2.7 amu^½ Å in mass-weighted distance, and give 0.94 eV to phonons, so the emission peaks at 2.47 eV. Of that relaxation, 0.20 eV is the correction for the cell's size, mostly for the ions' polarisation beyond it. The motion and its forces are only those within the cell. By the forces that set off that motion, the phonons' mean energy is 57 meV, and so the Huang–Rhys factor is 16. That makes the band 0.55 eV wide at half its height in the cold, and 0.61 eV at 300 K. The two states' parabolas cross 1.6 eV up, which is the classical barrier to capture without light. Any error in HSE06's gap passes into these energies. Stiff modes rule the phonons' mean energy, so the Huang–Rhys factor is a lower bound. This isn't the light of a transition within Er's own d or f shells, which wasn't calculated. In our tests in GaN, this method's emission peaks were 0.15 to 0.9 eV too low.", "These numbers aren't settled, and are only for information. Counted from the valence-band top, the runs put the level (+1/0) at 0.20 eV.", "O₂ is taken as no richer than at 1000 K and 1 bar, and all else is at 0 K. With the Fermi level less than 0.38 eV below the conduction-band bottom its energy is below zero, so it would form until it had pushed the Fermi level back.", "The charge 0 is stable by only 0.11 eV, which is within this method's error, so it may not be stable at all. This Er has no valence electron left to give once the defect's charge is −1, so at +1 the further holes are on the host's atoms. Only the nearest neighbours are listed, so longer bonds may be left out. In such a compound of Ti, HSE06's gap may be too wide as well as too narrow, and the levels' depths err with it. The edges' error also passes into the formation energies of charged states, and of those with a shallow or localised carrier.", "The remaining notes are on the crystal's structure and ground state.", "The crystal lies 41 meV per atom above another structure of this formula, a measured one (COD 7206075) in space group I4_1/amd.", "Another structure of this formula, a measured one (COD 9001681) in space group P4_2/mnm, lies 27 meV per atom below the crystal."]}, "run_times": {"this_property": ["Our DFT code, r²SCAN single point (12 atoms, 90 k-points): 7 s on 4 vCPUs (AMD EPYC).", "Our DFT code, HSE06 single point with band energies (12 atoms, 90 k-points, bands at 5 k-points): 59 s on 16 vCPUs (AMD EPYC).", "Our DFT code, r²SCAN single point with band energies (12 atoms, 160 k-points, bands at 4 k-points): 10 s on 4 vCPUs (AMD EPYC).", "Our DFT code, r²SCAN DFPT Γ-point phonons, permittivity and Born charges with their ground state (12 atoms, 126 k-points, further k-points of its own for the field's response): 22 s on 16 vCPUs (AMD EPYC).", "pydefect, finite-size charge corrections, 17 runs: 2 to 5 s each on 4 vCPUs (AMD EPYC), summing to 53 s.", "Its runs, timed or not, include those on the perfect crystal, and any on an element, but not those behind its hull of competing phases."]}}